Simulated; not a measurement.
{"formula": "Sr2AuN", "space_group": "R-3m", "property": "lattice thermal conductivity", "of": {"temperature_K": 600}, "method": {"name": "the phonons' Boltzmann equation with three-phonon, four-phonon and isotope scattering, and wave-like tunnelling between branches, on forces from r²SCAN", "program": "The DFT code, phono3py 4.13 and FourPhonon 1.3, with our own scripts for the force constants", "known_error": "In our tests near 300 K, some in PBEsol, crystals that were too anharmonic for this method or had imaginary modes came out at 0.3 to 4 times the measured value."}, "notes": ["The crystal is taken as perfectly ordered, and any mixing of its elements on one kind of site, as in a solid solution, would usually lower the conductivity, and greatly if their masses differ widely.", "Wavevectors q are in the reciprocal axes of the conventional cell.", "The values leave out spin–orbit coupling.", "The remaining notes are on the crystal's structure and ground state.", "With spin–orbit coupling a gap in r²SCAN is usually too narrow, so it needn't be nearer the real one than the gap without."], "caution": "Some of these results are doubtful; see the notes after them.", "values": {"conductivity_W_per_m_K": null}, "structure": {"cell": {"a": 3.877, "c": 22.318}, "sites": [["Sr", "6c", 0, 0, 0.2273], ["Au", "3a", 0, 0, 0], ["N", "3b", 0, 0, 0.5]], "relaxed_in": "r²SCAN", "starting_structure": "a calculated one from the Alexandria database"}, "ground_state": {"method": "r²SCAN", "program": "dft", "energy_above_hull_meV_per_atom": 8, "magnetic_order": "none"}, "notes_on_the_results": {"notes": ["The conductivity isn't settled, since at 600 K the calculated widths of its phonons are on average 32.9% of their frequencies, counting none as over 100%, and we trust this perturbation theory only up to 8%. The fitted force constants give no imaginary phonon.", "The solution itself came to 0.41 W/(m K), as a mean over directions. That and the figures below may be far off, and count as no values. In our tests, crystals that were too anharmonic mostly came out at 0.4 to 0.9 times their measured conductivities, but CuI at 4 times. The force constants were fitted to the forces in 108 randomly displaced supercells, with Born charges found by perturbation theory with r²SCAN.", "By direction, the solution came to 0.48 W/(m K) in the plane of a and b, and 0.28 along c.", "The heat capacity is 1.68 MJ/(m³ K). In displacements as large as classical thermal motion's, the cubic forces are 27% of the harmonic ones. The strongest bonds set that figure, which says little of a loosely held atom. Over all the modes, most of which carry little heat, the phonons' widths are on average 32.9% of their frequencies. Four-phonon collisions make 15% of the scattering of those that carry the heat.", "Half of the heat is carried by phonons below 102 cm⁻¹, and nine tenths below 320, in a spectrum that reaches 426 and whose widest gap runs from 194 to 251. Half is carried by free paths of over 0.47 nm, in modes that hold 11% of the heat capacity. Half is carried by phonons that are faster than 1.8 km/s, and half by those that live longer than 0.34 ps. These medians follow whichever modes still carry the heat, so more scattering can raise them.", "By frequency, in steps of 50 cm⁻¹ from zero, the shares of the heat are 28, 20, 24, 9, 0, 3 and 12%, with 4% above 350. By branch, counted from the lowest at each wavevector, the first 6 carry 10, 9, 12, 10, 10 and 10%, and the other 6 together 40%.", "These are the 8 modes with the largest shares of the heat on this mesh of 3,969 wavevectors, each with its number of equivalent wavevectors, its frequency, speed and lifetime, and their joint share: branch 1 at q = (1/21, 0, 0), ×6, 9 cm⁻¹, 2.0 km/s, 11 ps, 2.2%; branch 3 at q = (0, 0, 1/3), ×2, 18 cm⁻¹, 3.6 km/s, 7.1 ps, 1.9%; branch 2 at q = (0, 1/21, 1/3), ×6, 16 cm⁻¹, 2.2 km/s, 6.4 ps, 1.5%; branch 3 at q = (1/21, 0, 1/3), ×6, 25 cm⁻¹, 3.5 km/s, 1.9 ps, 1.1%; branch 2 at q = (1/21, 0, 0), ×6, 10 cm⁻¹, 2.1 km/s, 3.6 ps, 0.9%; branch 3 at q = (1/21, 1/21, 1/3), ×12, 32 cm⁻¹, 2.9 km/s, 1.2 ps, 0.8%; branch 3 at q = (1/21, 0, 0), ×6, 16 cm⁻¹, 3.3 km/s, 1.4 ps, 0.8%; branch 1 at q = (1/21, 0, 1/3), ×6, 11 cm⁻¹, 1.6 km/s, 6.0 ps, 0.7%. The modes nearest Γ also stand for the longer waves that the mesh misses, so their shares, and those of the lowest frequencies, depend on the mesh.", "It would be 10% higher without four-phonon scattering, the same with one isotope of each element, and 2% lower by relaxation times, which treat every collision as resisting the flow. Tunnelling between modes gives 46% of it, or 0.19 W/(m K), which is left out of the shares of the heat above. Our own correction for the longest sound waves, which phono3py's mesh samples poorly, gives 3% of the conductivity. In grains of 100 nm, whose walls scatter every phonon, it is 0.41 W/(m K), or 100% as much. That includes 0.19 W/(m K) of tunnelling, which was calculated again with the walls' scattering added to the modes' widths. Of the heat in those grains, tunnelling aside, half is carried below 103 cm⁻¹ and nine tenths below 321, and the lowest three branches carry 29%. With tunnelling, the conductivity within such a grain is 0.47 W/(m K) along a, 0.47 along b and 0.27 along c. Tunnelling isn't calculated again for the mean values without four-phonon scattering and with one isotope of each element, but is held at 0.19 W/(m K).", "By the fitted force constants, the lowest optical mode at Γ is 62 cm⁻¹, moving the atoms mostly perpendicular to c, with 49% of its kinetic energy on Au and 47% on Sr; and the lowest mode of the waves that double the cell, at q = (1/2, 0, 1/2), is 14 cm⁻¹, moving the atoms mostly perpendicular to c, with 94% of its kinetic energy on Au. Under 40 cm⁻¹ the fit can be off by tens of cm⁻¹, and can hide a weak instability. A mode can be low because its atoms are heavy, so these shares needn't show which atom is held most loosely.", "At 600 K its phonons are strongly damped. Heat then also shifts their frequencies, which is left out, and can change the value by a third or more.", "A separate calculation of its harmonic spectrum, by frozen waves, found no imaginary mode at its own wavevectors.", "The remaining notes are on the crystal's structure and ground state.", "Another structure of this formula, a measured one (COD 1510242) in space group Cmcm, lies 5 meV per atom below the crystal.", "At its size, the gap in r²SCAN is typically 20 to 40% too narrow, by our tests, and can be under half the real one."]}, "run_times": {"this_property": ["Drawing of randomly displaced supercells: 1 s on 4 vCPUs (Intel Xeon).", "r²SCAN single point, 28 runs: from 7 s (32 atoms, 12 k-points) to 26 s (28 atoms, 15 k-points) on 16 vCPUs, summing to 6.3 min.", "r²SCAN single point, 84 runs: from 13 s (16 atoms, 18 k-points) to 50 s (24 atoms, 18 k-points) on 4 vCPUs (Intel Xeon), summing to 37 min.", "r²SCAN DFPT permittivity and Born charges with their ground state (4 atoms, 400 k-points, 1,350-point k-mesh for the density and further k-points of its own for the field's response): 23 s on 16 vCPUs (Intel Xeon).", "phono3py and FourPhonon, phonon Boltzmann transport with three-phonon scattering and randomly sampled four-phonon processes, after a fit of force constants to given forces (4 atoms, 3,969 three-phonon q-points): 4.8 min on 16 vCPUs (Intel Xeon).", "Together these used 5.6 vCPU-hours."]}}